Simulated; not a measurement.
{"step": "Zn(C2H5)2* + MoO2Cl2* → Zn(C2H5)2Cl* + MoO2Cl*", "face": "Mo(110)", "about": "Part of a network of reactions for the thermal atomic layer deposition of Mo on itself. The slab was cut from the crystal at rev-vdW-DF2's lattice (a = 3.149 Å), and is 6.7 Å thick, with its lowest 50% of atoms held. In rev-vdW-DF2's tests of this slab with Cl, CO and an adatom, a finer k-mesh than the energies' moved an energy of adsorption by up to 0.03 eV (1.5%), a wider cell (where the site was the same) by 0.02 eV (0.8%), and more held layers by 0.02 eV (0.9%), where the percentages are of those energies' mean size. ", "method": "Plane-wave PAW DFT in our DFT code. rev-vdW-DF2 made the structures and vibrations, from starts that learned potentials proposed, and r²SCAN+rVV10, optB88-vdW and RPBE are single points on those structures. optB88-vdW is close kin to rev-vdW-DF2, so their agreement shows little, and RPBE has no dispersion, so it binds large fragments too weakly. A star marks what is adsorbed. Each fragment is alone in its cell on a clean face, where a film that grows is crowded and rough. Energies are electronic, with no zero-point energy unless they say so. The slab is Mo64, with its lowest 32 atoms held, in a cell of 1.12 nm² by 25 Å, with a dipole correction. Its k-mesh is 2×2 shifted for structures and 3×3 for energies, which are extrapolated from a Gaussian smearing of 0.2 eV. Each energy had a search for lower electronic states. rev-vdW-DF2's also tested for a magnet, and the other methods have spin only where it found one. Reactants and products are each at their lowest found, and apart, from runs that aren't among those timed here. For a metal complex that any cycle doses, a whole silane, H2, O2, O3 and N2O, that is only among the forms in which it lands from the gas.", "search": "The learned potential PET-MAD began 36 scans and 80 guesses with the bonds half made, and refined the lowest.", "known_errors": ["Against 9 binding energies of H, O and small molecules on Ru, Rh and Ir, derived from measurements, the mean absolute error was 0.33 eV (29% of the mean size) in rev-vdW-DF2, 0.49 (43%) in r²SCAN+rVV10, 0.33 (29%) in optB88-vdW and 0.29 (25%) in RPBE. In rev-vdW-DF2, all of them were too strong. RPBE's error is mostly that of NH₃ and two alkanes, which it binds too weakly or not at all. In rev-vdW-DF2, 7 differences between them of over 0.2 eV (0.61 on average) were 25% off, and 100% had the right sign. So rev-vdW-DF2 missed our pass mark (0.2 eV and 25%, with differences under 50% off and 85% right in sign). Trends between faces are barely tested. No measured case had a halogen, a precursor or a large ligand, or was on Mo or a compound.", "In all 26 whole reactions that were checked against tabulated enthalpies (of metal halides, carbonyls and RuO₄), all four methods put the way from the gaseous precursor to the film too far uphill, by a mean 1.6 to 1.9 eV a molecule (47% to 57% of the mean size). Their spread doesn't show this error, and how it's shared among the steps is unknown.", "A random 162 steps were searched again on PET-MAD alone, about three times as hard and from another seed. In rev-vdW-DF2 its top was over 0.1 eV lower (about 14% of a typical barrier) in 24, and that much higher in 11. Only 10 of the lower ones were converged saddles that lead to the products, and those were at most 0.5 eV lower.", "As a test of the program alone, VASP made r²SCAN+rVV10 single points on the same structures for 1099 steps of smaller fragments without spin. Its barriers differed from our DFT code's by a mean 0.004 eV (0.6% of their mean size), and by at most 0.03."], "outcome": "Its barrier is unknown, which doesn't show that the step is slow. The search with the potential found no path from these reactants to these products.", "notes": ["Zn(C2H5)2Cl* has no energy, as it relaxed to Zn(C2H5)* + C2H5* + Cl*."], "run_times": ["a search for a fragment's poses with the learned potential PET-MAD (115 atoms): 2,025 s on 16 vCPUs (Intel Xeon).", "a search for a step's saddles with the learned potential PET-MAD (120 atoms): 3,341 s on 16 vCPUs (Intel Xeon)."]}